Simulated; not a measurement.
{"formula": "Tl2TiCl6", "space_group": "Fm-3m", "property": "relaxed structure and formation energy", "method": {"name": "r²SCAN+rVV10", "program": "our DFT code"}, "notes": ["A learned potential took the relaxation's first steps, and DFT finished it. No distortion of lower symmetry was looked for, except any that an order of spins or orbitals brings, so the crystal may be unstable against one.", "The values with spin–orbit coupling rest on a further run, with no atom moved. All the others leave it out. In our tests on six compounds, our DFT code and VASP differed by 0.01 eV per atom on average in the coupling's effect on the formation energy.", "The hull is built from a list of measured and predicted phases of these elements, in the same method. Most of those were relaxed by a learned potential and then loosely by DFT, which in a few left the potential's cell as it was.", "In our tests the cohesive energies of 22 transition metals missed by 0.4 eV per atom on average, and a compound carries its elements' errors in proportion.", "Without spin–orbit coupling, which lowers free atoms of Tl, Pb, Bi and Po, the cohesive energy is too high.", "The gap of a halide in r²SCAN+rVV10 is typically 25 to 35% too narrow, by our tests."], "values": {"formation_energy_eV_per_atom": -1.675, "energy_above_hull_meV_per_atom": 0, "cohesive_energy_eV_per_atom": 3.62, "band_gap_eV": 2.2, "gap_is_direct": false, "least_direct_gap_eV": 2.35, "density_g_per_cm3": 4.86, "volume_Å3_per_atom": 25.42, "magnetic_order": "none", "formation_energy_with_spin_orbit_eV_per_atom": -1.632, "band_gap_with_spin_orbit_eV": 2.17, "least_direct_gap_with_spin_orbit_eV": 2.31, "dimensions_of_bonding": 3, "is_polar": false, "nearest_neighbours_Å": {"Ti–Cl": 2.34, "Tl–Cl": 3.43}, "neighbours": {"Tl": "12 Cl at 3.43 Å [TlCl₁₂ cuboctahedron]", "Ti": "6 Cl at 2.34 Å [TiCl₆ octahedron]", "Cl": "1 Ti at 2.34 Å and 4 Tl at 3.43 Å"}, "lowest_mixture_of_other_formulas": [{"formula": "TiCl4", "space_group": "C2/c", "share_of_atoms": 0.556, "formation_energy_eV_per_atom": -1.897, "structure_is_by_analogy": true}, {"formula": "TlCl", "space_group": "Pm-3m", "share_of_atoms": 0.444, "formation_energy_eV_per_atom": -1.214, "structure_is_from": "the Materials Project"}], "energy_above_that_mixture_meV_per_atom": -81}, "measured": ["Measured: formation enthalpy -1330 kJ/mol."], "structure": {"cell": {"a": 9.709}, "sites": [["Tl", "8c", 0.25, 0.25, 0.25], ["Ti", "4a", 0, 0, 0], ["Cl", "24e", 0.2412, 0, 0]], "relaxed_in": "r²SCAN+rVV10", "before_relaxation": {"source": "a calculated one, made by putting other elements into a structure from the Materials Project or the Crystallography Open Database and relaxing it with the learned potential PET-OMat", "space_group": "Fm-3m", "cell": {"a": 10.05}, "sites": [["Tl", "8c", 0.25, 0.25, 0.25], ["Ti", "4a", 0, 0, 0], ["Cl", "24e", 0.2347, 0, 0]]}}, "notes_on_the_results": {"notes": ["Through its 12 Cl, Tl shares faces with 6 Tl and 4 Ti, and corners with 12 Tl. Through its 6 Cl, Ti shares faces with 8 Tl.", "The formation energy is relative to hcp Tl, ω-Ti (lower in r²SCAN+rVV10 than its usual form) and Cl₂ molecules.", "The TiCl₄ in the mixture lies 12 meV per atom below a measured form, which is in space group P2_1/c (COD 2201249).", "No other structure of this formula was found to lie lower.", "The relaxed crystal is itself among the listed phases, one from our own calculations.", "No moments survive from a start with parallel spins.", "The band gap is indirect, from X to Γ. The least direct gap lies at Γ."], "on_the_method": {"known_error": "On compounds with a large volume per atom in our tests, it missed measured formation enthalpies by 0.06 eV per atom and volumes by 1.7% on average. Its competing phases and elements may have used any of our builds. Put on one zero, their energies agreed within 0.13 meV per atom in nine of ten, but about one magnetic run in fifty ended in another state."}}, "run_times": {"relaxation_and_ground_state": ["Our DFT code, r²SCAN+rVV10 single point, 2 runs (9 atoms): 4 s (3×3×3 k-mesh) and 8 s (4×4×4 k-mesh, spin-polarised) on 4 vCPUs (AMD EPYC).", "Our DFT code, r²SCAN+rVV10 relaxation (9 atoms, 4×4×4 k-mesh, 6 steps): 10 s on 4 vCPUs (Intel Xeon).", "Our DFT code, r²SCAN+rVV10 relaxation (9 atoms, 6×6×6 k-mesh, 2 steps): 4 s on 16 vCPUs (AMD EPYC).", "Our DFT code, r²SCAN+rVV10 single point with band energies, 2 runs (9 atoms, 4×4×4 k-mesh): 5 s (bands at 5 k-points) and 7 s (bands at 20 k-points) on 4 vCPUs.", "Our DFT code, r²SCAN+rVV10+SOC single point with band energies (9 atoms, 3×3×3 k-mesh, bands at 7 k-points): 7 s on 4 vCPUs (AMD EPYC).", "Together these used 3.8 vCPU-minutes."]}}